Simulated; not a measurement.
{"formula": "Y4Pd3Cu", "space_group": "Pmm2", "property": "relaxed structure and formation energy", "method": {"name": "r²SCAN", "program": "dft", "known_error": "On alloys and other crystals with few anions or none in our tests, it missed measured formation enthalpies by 0.05 eV per atom and volumes by 1.5% on average. Its competing phases and elements may have used one too. Put on one zero, their energies agreed within 0.13 meV per atom in nine of ten, but about one magnetic run in fifty ended in another state."}, "notes": ["A learned potential took the relaxation's first steps, and DFT finished it. No distortion of lower symmetry was looked for, except any that an order of spins or orbitals brings, so the crystal may be unstable against one.", "The hull is built from a list of measured and predicted phases of these elements, in the same method. Most of those were relaxed by a learned potential and then loosely by DFT, which in a few left the potential's cell as it was.", "In our tests the cohesive energies of 22 transition metals missed by 0.4 eV per atom on average, and a compound carries its elements' errors in proportion.", "The states at the Fermi level are averaged over about 0.1 eV.", "A label such as Y1 counts that element's sites, in the structure's order.", "The formation energy is relative to hcp Y (ferromagnetic in r²SCAN, unlike the real metal; the moments lower it by about 40 meV per atom), fcc Pd (ferromagnetic in r²SCAN, unlike the real metal; the moments lower it by about 10 meV per atom) and fcc Cu.", "Our list of phases has no other structure of this formula, so none was compared."], "structure": {"cell": {"a": 3.746, "b": 4.522, "c": 10.474}, "sites": [["Y", "1a", 0, 0, 0], ["Y", "1b", 0, 0.5, 0.2755], ["Y", "1c", 0.5, 0, 0.4995], ["Y", "1d", 0.5, 0.5, 0.7751], ["Pd", "1a", 0, 0, 0.7238], ["Pd", "1b", 0, 0.5, 0.5518], ["Pd", "1c", 0.5, 0, 0.2139], ["Cu", "1d", 0.5, 0.5, 0.061]], "relaxed_in": "r²SCAN", "before_relaxation": {"source": "a calculated one from the Alexandria database", "space_group": "Pmm2", "cell": {"a": 3.763, "b": 4.561, "c": 10.53}, "sites": [["Y", "1a", 0, 0, 0], ["Y", "1b", 0, 0.5, 0.2772], ["Y", "1c", 0.5, 0, 0.4996], ["Y", "1d", 0.5, 0.5, 0.7759], ["Pd", "1a", 0, 0, 0.7247], ["Pd", "1b", 0, 0.5, 0.5524], ["Pd", "1c", 0.5, 0, 0.2149], ["Cu", "1d", 0.5, 0.5, 0.0614]]}}, "values": {"formation_energy_eV_per_atom": -0.755, "energy_above_hull_meV_per_atom": 1, "cohesive_energy_eV_per_atom": 4.84, "band_gap_eV": 0.0, "states_at_fermi_level_per_eV_per_atom": 0.64, "unenhanced_sommerfeld_coefficient_mJ_per_K2_per_mol_of_atoms": 1.5, "density_g_per_cm3": 6.91, "volume_Å3_per_atom": 22.18, "magnetic_order": "none", "dimensions_of_bonding": 3, "is_polar": true, "nearest_neighbours_Å": {"Pd–Cu": 2.77, "Pd–Pd": 2.89, "Y–Pd": 2.89}, "neighbours": {"Y1": "3 Pd (1 at 2.89 and 2 at 2.92 Å), 4 Cu at 3.00 Å and 8 Y (2 at 3.67, 2 at 3.75 and 4 at 3.76 Å)", "Y2": "5 Pd (1 at 2.89 and 4 at 3.01 Å), 2 Cu at 2.92 Å and 8 Y (2 at 3.67, 2 at 3.75 and 4 at 3.76 Å)", "Y3": "7 Pd (5 at 2.99 and 2 at 3.00 Å) and 8 Y (2 at 3.67, 2 at 3.75 and 4 at 3.76 Å)", "Y4": "6 Pd (4 at 2.98 and 2 at 3.00 Å), 1 Cu at 2.99 Å and 8 Y (2 at 3.67, 2 at 3.75 and 4 at 3.76 Å)", "Pd1 and Pd2": "2 Pd at 2.89 Å and 7 Y at 2.89 to 3.00 Å", "Pd3": "2 Cu at 2.77 Å and 7 Y (2 at 2.92, 1 at 2.99 and 4 at 3.01 Å)", "Cu": "2 Pd at 2.77 Å and 7 Y (2 at 2.92, 1 at 2.99 and 4 at 3.00 Å)"}, "shortest_distances_of_other_pairs_Å": {"Cu–Cu": 3.75}, "lowest_mixture_of_other_formulas": [{"formula": "YPd", "space_group": "Cmcm", "share_of_atoms": 0.5, "formation_energy_eV_per_atom": -0.921, "structure_is_from": "the Materials Project"}, {"formula": "Y2PdCu", "space_group": "P2_1/m", "share_of_atoms": 0.5, "formation_energy_eV_per_atom": -0.591, "structure_is_from": "OQMD"}], "energy_above_that_mixture_meV_per_atom": 1}, "notes_on_the_results": {"notes": ["The relaxed crystal is itself among the listed phases, one from Alexandria.", "No lower state came from starting with parallel or opposed spins."]}, "run_times": {"relaxation_and_ground_state": ["The learned potential PET-MAD, first guess at the structure, which DFT may not use (8 atoms): 14 s on 4 vCPUs (AMD EPYC).", "r²SCAN single point, 13 runs (8 atoms): from 18 s (192 k-points, light settings) to 42 s (504 k-points) on 4 vCPUs (AMD EPYC), summing to 7.4 min.", "r²SCAN relaxation, 2 runs (8 atoms, 5 steps): 18 s (210 k-points) and 29 s (504 k-points) on 16 vCPUs (AMD EPYC).", "r²SCAN single point with band energies (8 atoms, 252 k-points, bands at 237 k-points): 14 s on 16 vCPUs (AMD EPYC).", "Together these used 47 vCPU-minutes."]}}